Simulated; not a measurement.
{"formula": "LaMg2", "space_group": "P6_3/mmc", "property": "surface energy and work function", "of": {"face": "(0 0 0 1)", "terminations": ["half a plane of La, with Mg at 0.72 Å beneath it as cut", "half a plane of La, with 3 Mg at 1.81 Å beneath it as cut"]}, "method": {"name": "r²SCAN on a slab", "program": "dft", "known_error": "In our r²SCAN tests, work functions were 0.2 eV too low on average and up to 0.7 (37 faces of 16 crystals), and five elements' mean surface energies within 21% of measurement; compounds' are untested."}, "notes": ["The surface stress is rough: in our test on one face of a metal, it went from 0.8 to 1.9 N/m with the mesh and the thickness.", "The cut leaves half of one plane on each side, and a face that ends in a whole plane can have very different values.", "The cut breaks 26.7 La–Mg (3.61 to 3.69 Å), 8.9 Mg–Mg (3.12 Å) and 5.9 La–La (3.62 to 3.88 Å) bonds per nm², for the two new faces together.", "The slab's two sides differ, so its energy and stress are their means, and any pair of numbers is in the order of the terminations.", "The slab is bare and stoichiometric. A learned potential (PET-OMat) chose its cut and starting positions, from which r²SCAN relaxed it, with its middle held. A reconstruction may have been missed, and no other thickness was tried.", "The remaining notes are on the crystal's structure and ground state.", "A real form can lie above another if it is made at high pressure or temperature. DFT can also misrank two forms, as r²SCAN puts rutile above anatase, and hcp Co above bcc."], "structure": {"cell": {"a": 6.239, "c": 10.103}, "sites": [["La", "4f", "1/3", "2/3", 0.0708], ["Mg", "2a", 0, 0, 0], ["Mg", "6h", 0.8306, 0.6612, 0.25]], "relaxed_in": "r²SCAN", "starting_structure": "a calculated one from the Materials Project", "slab": {"atoms": 48, "thickness_A": 20.2, "surface_cell": {"a": 6.24, "b": 10.81, "gamma": 90.0}}}, "values": {"mean_surface_energy_J_per_m2": 0.92, "work_function_eV": [3.17, 2.92], "mean_tensile_surface_stress_averaged_over_directions_N_per_m": 0.5, "outer_atoms_move_out_from_slab_middle_A": [{"La": -0.35}, {"La": -0.31}]}, "ground_state": {"method": "r²SCAN", "program": "dft", "energy_above_hull_meV_per_atom": 13, "magnetic_order": "none"}, "notes_on_the_results": {"notes": ["Another cut of this face gives 0.88 J/m², as the mean of its two sides.", "Another cut of this face gives 0.95 J/m².", "The remaining notes are on the crystal's structure and ground state.", "The crystal lies 13 meV per atom above another structure of this formula, a measured one (COD 2206344) in space group Fd-3m."]}, "run_times": {"this_property": ["The learned potential PET-OMat, first guess at the structure, which DFT may not use (12 atoms): 10 s on 4 vCPUs (AMD EPYC).", "The learned potential PET-OMat, screening and relaxations of candidate slabs, 3 runs (at most 112 atoms): from 33 s (1 face) to 2.6 min (12 faces) on 16 vCPUs, summing to 4.6 min.", "r²SCAN relaxation in a fixed cell, 7 runs (cell with vacuum): from 25 s (24 atoms, 36 k-points, 4 steps) to 7.0 min (72 atoms, 12 k-points, 7 steps) on 16 vCPUs (AMD EPYC), summing to 20 min.", "r²SCAN single point, 13 runs: from 9 s (12 atoms, 567 k-points) to 3.1 min (72 atoms, 27 k-points, cell with vacuum) on 16 vCPUs (AMD EPYC), summing to 17 min.", "Together these used 11 vCPU-hours.", "These runs were for 7 cuts of its faces together."]}}